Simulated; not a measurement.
{"formula": "Li3Zn2SbO6", "space_group": "C2/m", "property": "a calculation that gave no result", "of": {"calculation": "the study of a defect in HSE06", "settings": {"put": "Er", "on": "Li"}}, "method": {"name": "the study of a defect in HSE06, for the crystal as relaxed in r²SCAN", "program": "VASP 6.6.1"}, "notes": ["The remaining notes are on the crystal's structure and ground state.", "The gap in r²SCAN is typically 20 to 30% too narrow, by our tests."], "structure": {"cell": {"a": 5.246, "b": 9.035, "c": 5.181, "beta": 110.21}, "sites": [["Li", "2a", 0, 0, 0], ["Li", "4g", 0, 0.329, 0], ["Zn", "4h", 0, 0.1664, 0.5], ["Sb", "2d", 0, 0.5, 0.5], ["O", "4i", 0.263, 0, 0.7284], ["O", "8j", 0.235, 0.3425, 0.7356]], "relaxed_in": "r²SCAN", "starting_structure": "a calculated one from the Materials Project"}, "ground_state": {"method": "r²SCAN", "program": "our DFT code", "energy_above_hull_meV_per_atom": 13, "magnetic_order": "none"}, "notes_on_the_results": {"notes": ["Not enough of the hybrid's runs finished soundly to give an energy."]}, "run_times": {"this_calculation": ["Our DFT code, r²SCAN single point (12 atoms, 100 k-points): 9 s on 4 vCPUs (AMD EPYC).", "Our DFT code, HSE06 single point with band energies (12 atoms, 40 k-points, bands at 2 k-points): 23 s on 16 vCPUs (AMD EPYC).", "Our DFT code, r²SCAN single point with band energies (12 atoms, 180 k-points, bands at 4 k-points): 12 s on 4 vCPUs (AMD EPYC).", "Our DFT code, r²SCAN DFPT Γ-point phonons, permittivity and Born charges with their ground state (12 atoms, 100 k-points, further k-points of its own for the field's response): 21 s on 16 vCPUs (AMD EPYC).", "pydefect, finite-size charge corrections, 13 runs: 2 to 3 s each on 4 vCPUs (AMD EPYC), summing to 34 s."]}}